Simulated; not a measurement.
{"formula": "BaIrZn2Ga", "space_group": "P4/mmm", "property": "orbital make-up of the electronic states", "method": {"name": "r²SCAN, with Löwdin's projections of the states", "program": "our DFT code", "known_error": "In our tests on 61 crystals, our DFT code and VASP agreed within 0.05 eV on a centre and 1 point on a share nine times in ten, but another choice of orbitals often changes a share by 10 to 60% of itself, and typically moves a centre by 0.1 eV, or by 0.3 for an early metal's d and 0.7 for a metal's p."}, "notes": ["Our DFT code projects the states on free atoms' orbitals, made orthogonal by Löwdin's method, and our own script averages over energy, so counts and shares are approximate.", "A shell's centre is the mean energy of the middle 80% of its filled states, over all its element's atoms, and its marks are the means around their 10% and 90% points. Its count includes its share of the bonds, so a formally empty shell has one too.", "In our tests against measurement (in arXiv:1505.05245 and arXiv:2007.11150), r²SCAN put the d states of Zn and Cd 1.6 to 3.2 eV too high.", "Energies are from the Fermi level, and states are counted down to −12 eV, or −17 for Ba 5p, Zn 3d, Ga 4s and Ga 4p. A shell may have gaps between its marks, so its centre is a mean and needn't be a level. Weight in a distant band can pull a mark far out, and the centre too.", "Densities of states are of both spins, and are converged to about 5%, except beside narrow peaks and in dips. Those at the Fermi level are averaged over about 0.1 eV, so beside a steep edge they take in its tail.", "The rest of the states lies in shells that aren't named, such as most elements' outer s, or in no orbital, as between the atoms. Most metals' empty p shells aren't projected on, so their neighbours' counts and shares take in part of that weight.", "The empty d shell of Ba is projected on for the shares, and not for the counts.", "The d shell of Ba is wide enough to take in part of the neighbours' states, so its weight at the Fermi level can be too high.", "These states are calculated without spin–orbit coupling, which would split Ba 5p and Ir 5d."], "structure": {"cell": {"a": 4.909, "c": 4.767}, "sites": [["Ba", "1a", 0, 0, 0], ["Ir", "1d", 0.5, 0.5, 0.5], ["Zn", "2e", 0, 0.5, 0.5], ["Ga", "1c", 0.5, 0.5, 0]], "relaxed_in": "r²SCAN", "starting_structure": "a calculated one from the Open Quantum Materials Database"}, "values": {"filled_shells": {"Ba 5p": {"electrons_per_atom": 6.0, "centre_eV": -14.39, "lower_mark_eV": -14.5, "upper_mark_eV": -14.2}, "Ir 5d": {"electrons_per_atom": 8.4, "centre_eV": -3.12, "lower_mark_eV": -5.2, "upper_mark_eV": -2.0}, "Zn 3d": {"electrons_per_atom": 10.0, "centre_eV": -7.3, "lower_mark_eV": -7.5, "upper_mark_eV": -7.1}, "Ga 4s": {"electrons_per_atom": 1.5, "centre_eV": -6.54, "lower_mark_eV": -8.3, "upper_mark_eV": -3.4}, "Ga 4p": {"electrons_per_atom": 2.7, "centre_eV": -2.81, "lower_mark_eV": -6.6, "upper_mark_eV": -0.8}}, "states_at_the_fermi_level_per_eV_per_atom": 0.28, "mean_states_per_eV_per_atom_in_ranges_from_the_fermi_level": {"−1.5 to 0 eV": 0.29, "−0.3 to 0 eV": 0.21, "0 to 0.3 eV": 0.45, "0 to 1.5 eV": 0.42}, "shares_at_the_fermi_level_percent": {"Ba 5d": 57, "Ga 4p": 14, "Ir 5d": 13, "Zn 3d": 1, "the rest": 15}, "states_at_the_fermi_level_per_eV_per_atom_of_its_element": {"Ba 5d": 0.79, "Ir 5d": 0.18, "Zn 3d": 0.007, "Ga 4s": 0.004, "Ga 4p": 0.2}}, "ground_state": {"method": "r²SCAN", "program": "our DFT code", "energy_above_hull_meV_per_atom": 0, "magnetic_order": "none"}, "notes_on_the_results": {"notes": ["Within 1.5 eV of the Fermi level the density of states, per eV and atom and averaged over about 0.1 eV, is highest (0.68) at +1.40 eV. Within 1.5 eV of the Fermi level it is lowest (0.16) at −0.35 eV."]}, "run_times": {"this_property": ["Our DFT code, r²SCAN single point with density of states, 2 runs (5 atoms, 392 k-points, 14×14×14 k-mesh for the density of states): 24 to 38 s each on 4 vCPUs (AMD EPYC).", "Of these, the runs added for the analysis of the shells (methods run: r²SCAN) used 96 vCPU-seconds.", "Of these, the runs added for the analysis of the Fermi level (methods run: r²SCAN) used 2.5 vCPU-minutes.", "A calculation may also rest on runs that weren't added for it."]}}